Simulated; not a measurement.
{"formula": "In3Ga2Sn3", "space_group": "Immm", "property": "electric field gradients and quadrupole couplings", "method": {"name": "r²SCAN", "program": "dft", "known_error": "In our tests on 74 crystals, 83 quadrupole couplings of various elements lay typically 10% from the measured ones, and within 25% four times in five, though small ones can be far off."}, "notes": ["The gradients are for atoms at rest. Vzz is the tensor's principal value of largest size. A coupling is the size of eQVzz/h, for the isotope's tabulated quadrupole moment Q (Stone, IAEA, INDC(NDS)-0833, 2021). A site's number counts its element's sites in the structure's order.", "Spin–orbit coupling is left out, which can move the gradients at and beside In and Sn. In our tests it moved some heavy elements' by next to nothing, and Bi's in Bi₂Se₃ by over half.", "The remaining notes are on the crystal's structure and ground state.", "r²SCAN puts grey tin, the reference for Sn, about 0.1 eV per atom too far below white tin, the metal (against the real difference in Mehl et al., arXiv:2010.07168). So a metal's formation energy can be about 0.1 eV too high for each Sn atom, as our fit to measured intermetallics also finds, with a wide scatter. That changes its energy above the hull only where elemental Sn is a competing phase."], "caution": "Some of these results are doubtful; see the notes after them.", "values": {"sites": {"In1": {"Vzz_1e21_V_per_m2": 1.51, "asymmetry": 0.78, "isotope": "115In", "quadrupole_coupling_size_MHz": 28.2, "highest_NQR_line_MHz": 4.45}, "In2": {"Vzz_1e21_V_per_m2": 1.64, "asymmetry": 0.54, "isotope": "115In", "quadrupole_coupling_size_MHz": 30.6, "highest_NQR_line_MHz": 4.98}, "Ga": {"Vzz_1e21_V_per_m2": -1.44, "asymmetry": 0.74, "Vzz_axis": "along c", "isotope": "69Ga", "quadrupole_coupling_size_MHz": 5.96, "highest_NQR_line_MHz": 3.24}, "Sn1": {"Vzz_1e21_V_per_m2": 2.14, "asymmetry": 0.08}, "Sn2": {"Vzz_1e21_V_per_m2": null}}}, "structure": {"cell": {"a": 4.786, "b": 4.936, "c": 16.69}, "sites": [["In", "2a", 0, 0, 0], ["In", "4j", 0.5, 0, 0.1337], ["Ga", "4i", 0, 0, 0.2478], ["Sn", "2c", 0.5, 0.5, 0], ["Sn", "4j", 0.5, 0, 0.3596]], "relaxed_in": "r²SCAN", "starting_structure": "a calculated one from the Alexandria database"}, "ground_state": {"method": "r²SCAN", "program": "dft", "energy_above_hull_meV_per_atom": 131, "magnetic_order": "none"}, "notes_on_the_results": {"notes": ["In 10²¹ V/m², Vzz comes out as −1.39 (asymmetry 0.18) at Sn2. That isn't given as a value, since it changes much with the k-points.", "At Ga, a coarser mesh of k-points changes the gradient by 10%.", "By Löwdin's projections, Ga's p orbital along the axis of Vzz holds 0.63 electrons, and the two across it 0.58 each on average. These counts move charge from anions to cations, so they compare only between sites with like neighbours, and to about 0.03 electron. In our tests an imbalance of under 0.2 electron followed the gradient poorly.", "At In1, In2 and Sn1, a coarser mesh of k-points may change the gradient by up to a quarter, or by 0.04 × 10²¹ V/m² where it is small."]}, "run_times": {"this_property": ["r²SCAN single point with electric field gradients, 2 runs (8 atoms): 13 s (1,125 k-points) and 20 s (2,304 k-points) on 16 vCPUs (AMD EPYC).", "r²SCAN single point (8 atoms, 480 k-points): 33 s on 4 vCPUs (AMD EPYC).", "Together these used 11 vCPU-minutes."]}}